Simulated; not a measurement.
{"formula": "Cs2Cu3IrF12", "space_group": "R-3m", "property": "electric field gradients and quadrupole couplings", "method": {"name": "r²SCAN+U (U = 3 eV on Cu)", "program": "dft", "known_error": "These runs use the DFT code's usual PAW data, as the ground state did."}, "notes": ["The gradients are for atoms at rest. Vzz is the tensor's principal value of largest size. A coupling is the size of eQVzz/h, for the isotope's tabulated quadrupole moment Q (Stone, IAEA, INDC(NDS)-0833, 2021). A site's number counts its element's sites in the structure's order.", "Spin–orbit coupling is left out, which can move the gradients at and beside Ir. In our tests it moved some heavy elements' by next to nothing, and Bi's in Bi₂Se₃ by over half.", "The gradient at Ir depends on how its open d shell is filled, which spin–orbit coupling, left out here, can change. In our tests on four salts of Fe with nearly degenerate d orbitals, the splittings were mostly 1.6 to 3 times too large.", "The remaining notes are on the crystal's structure and ground state.", "The magnetic orders were compared without spin–orbit coupling, which is strong on Ir, and can change which is lowest.", "r²SCAN+U can choose the wrong magnetic order, or give one to a crystal that really has none.", "Where Cu is beyond divalent, the gap and the moments can be false: r²SCAN with a U gave both to LaCuO₃, whose films are paramagnetic metals (Wang et al., arXiv:2504.07369, 2025)."], "caution": "Some of these results are doubtful; see the notes after them.", "structure": {"cell": {"a": 7.106, "c": 19.969}, "sites": [["Cs", "6c", 0, 0, 0.3909], ["Cu", "9d", 0.5, 0, 0.5], ["Ir", "3a", 0, 0, 0], ["F", "18h", 0.1301, 0.8699, 0.1845], ["F", "18h", 0.133, 0.867, 0.9473]], "relaxed_in": "r²SCAN+U (U = 3 eV on Cu)", "starting_structure": "a guess, made by putting other elements into another crystal's structure, and relaxing or resizing it with learned potentials"}, "values": {"sites": {"Cs": {"Vzz_1e21_V_per_m2": -0.51, "asymmetry": 0.98, "isotope": "133Cs", "quadrupole_coupling_size_MHz": 0.042, "highest_NQR_line_MHz": 0.008}, "Cu": {"Vzz_1e21_V_per_m2": -22.1, "asymmetry": 0.1, "isotope": "63Cu", "quadrupole_coupling_size_MHz": 117, "highest_NQR_line_MHz": 58.8}, "Ir": {"Vzz_1e21_V_per_m2": -47.1, "asymmetry": 0.04, "Vzz_axis": "at 86° to its shortest bond (to F)", "isotope": "191Ir", "quadrupole_coupling_size_MHz": 929, "highest_NQR_line_MHz": 465}, "F1": {"Vzz_1e21_V_per_m2": 11.8, "asymmetry": 0.39}, "F2": {"Vzz_1e21_V_per_m2": 16.6, "asymmetry": 0.23}}}, "ground_state": {"method": "r²SCAN+U", "program": "dft", "energy_above_hull_meV_per_atom": 2, "magnetic_order": "ferrimagnetic", "kind_of_order_is_decided_in_this_method": false}, "notes_on_the_results": {"notes": ["By Löwdin's projections in the DFT code, Ir's d orbitals hold 6.72 electrons, and dxy + dx²−y² − (dxz + dyz)/2 − dz² is +0.23, with z along the axis of Vzz. These counts move charge from anions to cations, so they compare only between sites with like neighbours, and to about 0.03 electron. A positive imbalance makes Vzz more positive, but uneven p orbitals, which aren't counted, often outweigh it.", "The gradient at Ir is less sure than the known error says.", "The gradients are those of the magnetic state, whose order, uneven filling of the orbitals or slight distortion can give a site a gradient or an asymmetry that the structure's symmetry forbids. Where it makes a site's atoms differ, the largest is given. Vzz runs from −22.1 to −20.7 at Cu, from +11.1 to +11.8 at F1 and from +15.6 to +16.6 at F2. An NQR line leaves out the hyperfine field of that order, which would split it.", "Where the asymmetry is near 1, Vzz's sign and axis say little.", "The remaining notes are on the crystal's structure and ground state.", "The magnetic order is undecided, since the lowest states are too close to rank with confidence.", "In its magnetic order, a distortion strains the crystal by up to 0.3% and shifts atoms by up to 0.05 Å, which is averaged out in the structure that is given.", "The electrons with a U may settle in several states, and this is the lowest that a search found in this cell.", "The crystal has moments on Ir, which has no U, and in our tests on such compounds the gap in r²SCAN+U was typically a third of HSE06's.", "We don't give the band gap with spin–orbit coupling, which is in doubt."]}, "run_times": {"this_property": ["r²SCAN+U single point with electric field gradients (18 atoms, 200 k-points, spin-polarised): 80 s on 16 vCPUs (Intel Xeon).", "r²SCAN+U single point (18 atoms, 200 k-points, spin-polarised): 97 s on 16 vCPUs (Intel Xeon).", "Together these used 47 vCPU-minutes."]}}